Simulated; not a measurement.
{"formula": "Ti2Nb6Sn", "space_group": "C2/m", "property": "electric field gradients and quadrupole couplings", "method": {"name": "r²SCAN", "program": "dft", "known_error": "In our tests on 74 crystals, 83 quadrupole couplings of various elements lay typically 10% from the measured ones, and within 25% four times in five, though small ones can be far off."}, "notes": ["The gradients are for atoms at rest. Vzz is the tensor's principal value of largest size. A coupling is the size of eQVzz/h, for the isotope's tabulated quadrupole moment Q (Stone, IAEA, INDC(NDS)-0833, 2021). A site's number counts its element's sites in the structure's order.", "Spin–orbit coupling is left out, which can move the gradients at and beside Sn. In our tests it moved some heavy elements' by next to nothing, and Bi's in Bi₂Se₃ by over half."], "caution": "Some of these results are doubtful; see the notes after them.", "structure": {"cell": {"a": 13.775, "b": 4.713, "c": 5.514, "beta": 113.81}, "sites": [["Ti", "4i", 0.1205, 0, 0.573], ["Nb", "4i", 0.2312, 0, 0.1317], ["Nb", "4i", 0.3377, 0, 0.6734], ["Nb", "4i", 0.4459, 0, 0.2394], ["Sn", "2a", 0, 0, 0]], "relaxed_in": "r²SCAN", "starting_structure": "a calculated one from the Alexandria database"}, "values": {"sites": {"Ti": {"Vzz_1e21_V_per_m2": -3.52, "asymmetry": 0.44, "isotope": "49Ti", "quadrupole_coupling_size_MHz": 21.0, "highest_NQR_line_MHz": 4.41}, "Nb1": {"Vzz_1e21_V_per_m2": -4.13, "asymmetry": 0.56, "Vzz_axis": "along b", "isotope": "93Nb", "quadrupole_coupling_size_MHz": 32.0, "highest_NQR_line_MHz": 5.19}, "Nb2": {"Vzz_1e21_V_per_m2": -6.74, "asymmetry": 0.3, "Vzz_axis": "at 53° to its shortest bond (to Nb)", "isotope": "93Nb", "quadrupole_coupling_size_MHz": 52.1, "highest_NQR_line_MHz": 8.63}, "Nb3": {"Vzz_1e21_V_per_m2": -4.19, "asymmetry": 0.3, "Vzz_axis": "at 86° to its shortest bond (to Nb)", "isotope": "93Nb", "quadrupole_coupling_size_MHz": 32.4, "highest_NQR_line_MHz": 5.37}, "Sn": {"Vzz_1e21_V_per_m2": 2.71, "asymmetry": 0.54}}}, "ground_state": {"method": "r²SCAN", "program": "dft", "energy_above_hull_meV_per_atom": 82, "magnetic_order": "none"}, "notes_on_the_results": {"notes": ["By Löwdin's projections, Nb1's d orbitals hold 4.37 electrons, and dxy + dx²−y² − (dxz + dyz)/2 − dz² is +0.02, with z along the axis of Vzz; Nb2's d orbitals hold 4.47 electrons, and dxy + dx²−y² − (dxz + dyz)/2 − dz² is −0.05, with z along the axis of Vzz; Nb3's d orbitals hold 4.45 electrons, and dxy + dx²−y² − (dxz + dyz)/2 − dz² is −0.04, with z along the axis of Vzz. These counts move charge from anions to cations, so they compare only between sites with like neighbours, and to about 0.03 electron. A positive imbalance makes Vzz more positive, but uneven p orbitals, which aren't counted, often outweigh it.", "At Ti and Sn, a coarser mesh of k-points may change the gradient by up to a quarter, or by 0.04 × 10²¹ V/m² where it is small."]}, "run_times": {"this_property": ["r²SCAN single point with electric field gradients, 2 runs (9 atoms): 15 s (1,125 k-points) and 36 s (2,700 k-points) on 16 vCPUs (AMD EPYC).", "r²SCAN single point (9 atoms, 576 k-points): 17 s on 16 vCPUs (AMD EPYC).", "Together these used 18 vCPU-minutes."]}}